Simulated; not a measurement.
{"material": "ZrRu on Si(110)", "family": "metallic compounds on silicon and germanium", "design": {"semiconductor": "Si", "face": "(110)", "contact": "ZrRu"}, "name": "ZrRu on Si(110)", "semiconductor": "Si", "semiconductor_face": "(110)", "contact": "ZrRu", "contact_structure": "relaxed from COD 1539013", "contact_space_group": "Pm-3m", "spin": "none, so any magnetic order is left out", "terminating_element": null, "segregated_element": null, "method": "Periodic cells of alternating semiconductor and contact, each with two interfaces and its own orientation of the contact, which takes the strain. The learned potential PET-MAD chose each cell's endings and arrangement. Our DFT code then relaxed all but the semiconductor's middle in r²SCAN (PAW, 480 eV). A barrier joins r²SCAN's Fermi level to the bulk's HSE06 band edges through the electrostatic potential in that middle, with spin–orbit coupling in the valence edge. It and the interface energy are means of the cell's two interfaces. The interface energy is against the bulk semiconductor and the strained contact, whose strain energy is the learned potential's, at the chemical potentials given, which are in the middle of any range that is left free, and against the pure element for any added atoms. That with no reservoir has each cell at the potentials that favour it least, of those that the two crystals allow. A relaxation has settled once its forces are under 0.12 eV/Å and the next step promises under 0.03 eV, or once they are under 0.35 eV/Å and two steps have gained under 0.03 eV.", "check_against_measurements": {"summary": "This method failed its comparison with measurements on such contacts. Against published barriers of 12 compound contacts on Si and Ge, half of them sputtered nitrides and most with one reading, it was 0.30 eV off (root mean square). The difference between two contacts was 0.36 eV off, which is worse than the 0.26 eV of predicting none, and had the right sign in only 7 of 18 pairs that differ by 0.2 eV or more. Three of the nitrides, including the worst miss, had an amorphous layer at the interface, which the calculation lacks, but it fails without them too. SiGe and interface energies are unchecked. So these values are this method's, and aren't known to be a real contact's.", "properties": {}}, "notes": ["every interface is clean and at 0 K; the search lets the outer 3 to 4 Å of each crystal mix, which for a reactive metal can take up most or all of the contact, as that may be only 11 Å thick", "the search is short and can miss the lowest arrangement, and the barriers have no image lowering or band bending", "the k-mesh is shifted to leave out the zone's centre, so states at a band's very edge aren't sampled; a negative barrier means that the Fermi level lies in the band, and its size is rough", "VASP supplied the band edges' small steps from the k-mesh to the true extrema, and the spin–orbit shift"], "caution": "Some of these results are doubtful; see the notes after them.", "electron_barrier_eV": 0.51, "hole_barrier_eV": 0.61, "hse06_band_gap_eV": 1.12, "interface_energy_J_per_m2": 0.5, "interface_energy_with_no_reservoir_J_per_m2": 0.89, "values_are": "means over the cells", "cells_without_a_result": 0, "barrier_standard_error_eV": 0.1, "barrier_standard_error_is": "from the difference between a cell's two interfaces", "chemical_potentials_against_the_elements_eV": {"Si": 0.0, "Zr": -0.73, "Ru": -0.73}, "cells": [{"contact_face": "(110)", "contact_strains_percent": [2.2, 2.2], "area_angstrom2": 62.8, "formula": "Ru27Si84Zr25", "electron_barrier_eV": 0.35, "hole_barrier_eV": 0.77, "interface_energy_J_per_m2": 0.66, "rough_electron_barriers_at_the_semiconductors_upper_and_lower_faces_from_the_field_in_its_middle_eV": [0.63, 0.07], "k_mesh": [4, 4, 1], "largest_force_eV_per_angstrom": 0.1, "relaxation_settled": true, "thickest_mixed_layer_angstrom": 1.6, "contact_atoms": 52, "contact_atoms_over_3.6_angstrom_from_the_semiconductors": 32, "structure_from_the_learned_potential": {"lattice_angstrom": [[3.846, 5.44, 0.0], [-7.693, 5.44, 0.0], [0.12, -1.687, 40.798]], "species": ["Zr", "Zr", "Zr", "Zr", "Ru", "Ru", "Ru", "Ru", "Ru", "Ru", "Ru", "Zr", "Ru", "Zr", "Zr", "Zr", "Si", "Si", "Si", "Si", "Si", "Si", "Ru", "Zr", "Si", "Si", "Si", "Si", "Si", "Si", "Si", "Si", "Si", "Si", "Si", "Si", "Si", "Si", "Si", "Si", "Si", "Si", "Si", "Si", "Si", "Si", "Si", "Si", "Si", "Si", "Si", "Si", "Si", "Si", "Si", "Si", "Si", "Si", "Si", "Si", "Si", "Si", "Si", "Si", "Si", "Si", "Si", "Si", "Si", "Si", "Si", "Si", "Si", "Si", "Si", "Si", "Si", "Si", "Si", "Si", "Si", "Si", "Si", "Si", "Si", "Si", "Si", "Si", "Si", "Si", "Si", "Si", "Si", "Si", "Si", "Si", "Ru", "Ru", "Si", "Si", "Si", "Si", "Si", "Si", "Zr", "Zr", "Zr", "Zr", "Ru", "Ru", "Ru", "Ru", "Ru", "Ru", "Ru", "Ru", "Zr", "Zr", "Zr", "Zr", "Zr", "Zr", "Zr", "Zr", "Ru", "Ru", "Ru", "Ru", "Zr", "Zr", "Zr", "Zr", "Ru", "Ru", "Ru", "Ru"], "cartesian_positions_angstrom": [[-5.702, 7.765, -15.995], [-3.861, 10.513, -15.97], [-1.946, 5.05, -15.962], [0.013, 7.757, -15.959], [-0.951, 2.306, -15.95], [-4.798, 5.077, -15.936], [0.986, 5.039, -15.921], [-2.887, 7.769, -15.918], [-2.892, 3.677, -13.803], [-0.97, 6.366, -13.788], [-6.673, 6.47, -13.768], [0.001, 3.61, -13.711], [-4.782, 9.109, -13.711], [-1.904, 9.164, -13.671], [1.872, 6.382, -13.476], [-3.807, 6.415, -13.46], [-3.63, 10.558, -12.07], [-5.94, 7.835, -11.896], [-1.5, 7.446, -11.681], [-0.465, 5.228, -11.696], [-1.778, 3.231, -11.592], [-3.97, 3.984, -11.564], [1.857, 4.842, -11.193], [-3.733, 8.331, -10.529], [-1.855, 1.613, -9.818], [-3.91, 5.396, -9.674], [-5.828, 6.794, -9.638], [3.753, 5.498, -9.594], [-1.844, 6.593, -9.483], [0.234, 5.502, -9.428], [-1.905, 2.76, -7.737], [-5.763, 8.136, -7.693], [-1.936, 8.175, -7.703], [-3.862, 9.535, -7.677], [-3.852, 4.086, -7.711], [0.045, 4.066, -7.611], [-1.94, 6.801, -5.773], [-5.746, 6.79, -5.767], [-1.921, 1.385, -5.803], [-3.844, 5.423, -5.775], [0.002, 0.026, -5.756], [0.004, 5.465, -5.743], [-3.846, 4.08, -3.846], [-3.846, 9.519, -3.846], [0.0, 4.08, -3.846], [-1.923, 8.159, -3.846], [1.923, 2.72, -3.846], [-1.923, 2.72, -3.846], [-1.923, 6.8, -1.923], [-5.77, 6.8, -1.923], [-1.923, 1.36, -1.923], [-3.846, 5.44, -1.923], [0.0, 0.0, -1.923], [0.0, 5.44, -1.923], [-3.846, 4.08, 0.0], [-3.846, 9.519, 0.0], [0.0, 4.08, 0.0], [-1.923, 8.159, 0.0], [1.923, 2.72, 0.0], [-1.923, 2.72, 0.0], [-1.923, 6.8, 1.923], [-5.77, 6.8, 1.923], [-1.923, 1.36, 1.923], [-3.846, 5.44, 1.923], [0.0, 0.0, 1.923], [0.0, 5.44, 1.923], [-3.846, 4.08, 3.846], [-3.846, 9.519, 3.846], [0.0, 4.08, 3.846], [-1.923, 8.159, 3.846], [1.923, 2.72, 3.846], [-1.923, 2.72, 3.846], [-1.93, 6.797, 5.775], [-5.759, 6.801, 5.776], [-1.937, 1.356, 5.772], [-3.848, 5.429, 5.782], [-0.002, 0.014, 5.769], [-0.008, 5.43, 5.76], [-0.006, 4.025, 7.643], [-1.947, 8.187, 7.685], [-3.857, 4.073, 7.717], [-5.745, 8.156, 7.708], [-3.848, 9.558, 7.705], [-1.946, 2.69, 7.716], [-0.05, 5.412, 9.508], [-1.948, 6.769, 9.547], [1.882, 6.74, 9.634], [-7.657, 5.494, 9.635], [-3.859, 5.402, 9.668], [-5.732, 6.842, 9.673], [-0.216, 4.06, 11.414], [1.943, 2.952, 11.499], [-3.746, 9.654, 11.599], [-2.013, 2.53, 11.664], [-3.726, 4.164, 11.713], [-1.844, 7.407, 11.796], [-1.697, 5.306, 13.137], [-1.925, 9.375, 13.128], [1.957, 6.428, 13.527], [-7.386, 5.676, 13.624], [0.499, 4.508, 13.676], [-6.041, 7.668, 13.662], [-3.776, 4.815, 14.049], [-1.783, 7.353, 14.183], [-1.712, 3.374, 15.528], [-3.783, 8.809, 15.548], [-5.653, 6.035, 15.723], [0.172, 6.146, 15.751], [1.106, 3.389, 15.77], [-4.618, 3.35, 15.811], [-0.84, 0.664, 15.808], [-2.798, 6.051, 15.851], [-6.611, 4.7, 17.967], [-0.825, 4.72, 17.968], [-4.676, 7.444, 17.98], [-2.739, 2.025, 17.99], [0.128, 2.019, 17.995], [2.077, 4.725, 18.004], [-1.825, 7.46, 18.042], [-3.686, 4.693, 18.057], [-5.644, 6.091, 20.285], [-1.773, 3.358, 20.291], [-3.726, 8.813, 20.291], [0.138, 6.082, 20.287], [1.096, 3.362, 20.289], [-2.751, 6.082, 20.287], [-0.826, 0.643, 20.29], [-4.681, 3.361, 20.288], [-3.706, 4.722, 22.552], [0.132, 2.006, 22.568], [-1.791, 7.449, 22.562], [2.05, 4.73, 22.565], [-4.673, 7.445, 22.559], [-0.832, 4.72, 22.56], [-6.598, 4.723, 22.558], [-2.759, 2.001, 22.553]]}, "structure_relaxed_in_r2scan": {"lattice_angstrom": [[3.846, 5.44, 0.0], [-7.693, 5.44, 0.0], [0.122, -1.712, 40.74]], "species": ["Zr", "Zr", "Zr", "Zr", "Ru", "Ru", "Ru", "Ru", "Ru", "Ru", "Ru", "Zr", "Ru", "Zr", "Zr", "Zr", "Si", "Si", "Si", "Si", "Si", "Si", "Ru", "Zr", "Si", "Si", "Si", "Si", "Si", "Si", "Si", "Si", "Si", "Si", "Si", "Si", "Si", "Si", "Si", "Si", "Si", "Si", "Si", "Si", "Si", "Si", "Si", "Si", "Si", "Si", "Si", "Si", "Si", "Si", "Si", "Si", "Si", "Si", "Si", "Si", "Si", "Si", "Si", "Si", "Si", "Si", "Si", "Si", "Si", "Si", "Si", "Si", "Si", "Si", "Si", "Si", "Si", "Si", "Si", "Si", "Si", "Si", "Si", "Si", "Si", "Si", "Si", "Si", "Si", "Si", "Si", "Si", "Si", "Si", "Si", "Si", "Ru", "Ru", "Si", "Si", "Si", "Si", "Si", "Si", "Zr", "Zr", "Zr", "Zr", "Ru", "Ru", "Ru", "Ru", "Ru", "Ru", "Ru", "Ru", "Zr", "Zr", "Zr", "Zr", "Zr", "Zr", "Zr", "Zr", "Ru", "Ru", "Ru", "Ru", "Zr", "Zr", "Zr", "Zr", "Ru", "Ru", "Ru", "Ru"], "cartesian_positions_angstrom": [[-5.717, 7.79, -15.992], [-3.864, 10.526, -15.978], [-1.946, 5.071, -15.954], [0.007, 7.785, -15.958], [-0.969, 2.336, -15.953], [-4.81, 5.1, -15.951], [0.972, 5.064, -15.937], [-2.893, 7.795, -15.938], [-2.923, 3.706, -13.824], [-0.941, 6.381, -13.809], [-6.678, 6.481, -13.742], [0.012, 3.633, -13.717], [-4.781, 9.144, -13.744], [-1.899, 9.162, -13.681], [1.846, 6.419, -13.499], [-3.797, 6.438, -13.476], [-3.637, 10.521, -12.068], [-5.896, 7.828, -11.907], [-1.54, 7.44, -11.69], [-0.478, 5.242, -11.689], [-1.784, 3.255, -11.603], [-3.976, 4.002, -11.552], [1.829, 4.846, -11.219], [-3.739, 8.3, -10.495], [-1.884, 1.606, -9.868], [-3.918, 5.398, -9.675], [-5.856, 6.794, -9.628], [3.731, 5.478, -9.616], [-1.799, 6.59, -9.497], [0.233, 5.447, -9.405], [-1.906, 2.724, -7.766], [-5.757, 8.126, -7.684], [-1.93, 8.179, -7.707], [-3.857, 9.549, -7.683], [-3.838, 4.084, -7.716], [0.035, 4.034, -7.586], [-1.934, 6.803, -5.778], [-5.745, 6.778, -5.762], [-1.928, 1.382, -5.806], [-3.838, 5.415, -5.775], [-0.005, 0.019, -5.756], [0.003, 5.456, -5.74], [-3.846, 4.08, -3.846], [-3.846, 9.519, -3.846], [0.0, 4.08, -3.846], [-1.923, 8.159, -3.846], [1.923, 2.72, -3.846], [-1.923, 2.72, -3.846], [-1.923, 6.8, -1.923], [-5.77, 6.8, -1.923], [-1.923, 1.36, -1.923], [-3.846, 5.44, -1.923], [0.0, 0.0, -1.923], [0.0, 5.44, -1.923], [-3.846, 4.08, 0.0], [-3.846, 9.519, 0.0], [0.0, 4.08, 0.0], [-1.923, 8.159, 0.0], [1.923, 2.72, 0.0], [-1.923, 2.72, 0.0], [-1.923, 6.8, 1.923], [-5.77, 6.8, 1.923], [-1.923, 1.36, 1.923], [-3.846, 5.44, 1.923], [0.0, 0.0, 1.923], [0.0, 5.44, 1.923], [-3.846, 4.08, 3.846], [-3.846, 9.519, 3.846], [0.0, 4.08, 3.846], [-1.923, 8.159, 3.846], [1.923, 2.72, 3.846], [-1.923, 2.72, 3.846], [-1.928, 6.804, 5.778], [-5.753, 6.804, 5.778], [-1.933, 1.357, 5.774], [-3.841, 5.428, 5.783], [0.002, 0.016, 5.766], [-0.009, 5.432, 5.757], [0.0, 4.034, 7.642], [-1.942, 8.191, 7.689], [-3.844, 4.073, 7.718], [-5.738, 8.165, 7.707], [-3.841, 9.565, 7.702], [-1.934, 2.688, 7.72], [-0.049, 5.421, 9.505], [-1.953, 6.785, 9.565], [1.894, 6.746, 9.647], [-7.643, 5.482, 9.643], [-3.849, 5.395, 9.671], [-5.719, 6.836, 9.656], [-0.181, 4.069, 11.402], [1.946, 2.929, 11.485], [-3.71, 9.593, 11.574], [-2.011, 2.559, 11.666], [-3.771, 4.168, 11.716], [-1.668, 7.451, 11.798], [-1.687, 5.264, 13.169], [-1.969, 9.407, 13.177], [1.964, 6.422, 13.506], [-7.387, 5.693, 13.628], [0.506, 4.498, 13.672], [-6.057, 7.698, 13.676], [-3.787, 4.813, 14.043], [-1.908, 7.337, 14.152], [-1.693, 3.363, 15.503], [-3.827, 8.858, 15.558], [-5.661, 6.04, 15.741], [0.148, 6.157, 15.734], [1.093, 3.412, 15.813], [-4.62, 3.294, 15.814], [-0.847, 0.679, 15.84], [-2.832, 6.034, 15.867], [-6.629, 4.704, 17.99], [-0.826, 4.722, 17.99], [-4.689, 7.439, 18.002], [-2.739, 2.018, 18.015], [0.119, 2.028, 17.99], [2.059, 4.743, 17.996], [-1.835, 7.453, 18.03], [-3.702, 4.68, 18.046], [-5.653, 6.086, 20.247], [-1.779, 3.352, 20.259], [-3.738, 8.816, 20.26], [0.123, 6.084, 20.25], [1.088, 3.361, 20.285], [-2.761, 6.085, 20.279], [-0.834, 0.641, 20.289], [-4.694, 3.367, 20.279], [-3.711, 4.713, 22.523], [0.124, 2.0, 22.538], [-1.796, 7.448, 22.535], [2.032, 4.73, 22.532], [-4.68, 7.442, 22.516], [-0.837, 4.723, 22.514], [-6.606, 4.724, 22.515], [-2.767, 2.006, 22.504]]}}, {"contact_face": "(110)", "contact_strains_percent": [-3.6, -3.6], "area_angstrom2": 41.8, "formula": "Ru18Si58Zr15", "electron_barrier_eV": 0.53, "hole_barrier_eV": 0.59, "interface_energy_J_per_m2": 0.31, "k_mesh": [6, 4, 1], "largest_force_eV_per_angstrom": 0.115, "relaxation_settled": true, "thickest_mixed_layer_angstrom": 2.2, "contact_atoms": 33, "contact_atoms_over_3.6_angstrom_from_the_semiconductors": 14, "structure_from_the_learned_potential": {"lattice_angstrom": [[0.0, 5.44, 0.0], [-7.693, 0.0, 0.0], [-0.278, 1.111, 39.87]], "species": ["Ru", "Zr", "Ru", "Ru", "Zr", "Zr", "Si", "Si", "Si", "Si", "Zr", "Ru", "Si", "Ru", "Si", "Si", "Si", "Si", "Si", "Si", "Si", "Si", "Si", "Si", "Si", "Si", "Si", "Si", "Si", "Si", "Si", "Si", "Si", "Si", "Si", "Si", "Si", "Si", "Si", "Si", "Si", "Si", "Si", "Si", "Si", "Si", "Si", "Si", "Si", "Si", "Si", "Si", "Si", "Si", "Si", "Si", "Si", "Si", "Si", "Si", "Si", "Si", "Si", "Ru", "Si", "Si", "Si", "Zr", "Ru", "Zr", "Ru", "Ru", "Si", "Ru", "Ru", "Ru", "Zr", "Zr", "Zr", "Zr", "Zr", "Zr", "Ru", "Ru", "Ru", "Zr", "Zr", "Zr", "Ru", "Ru", "Ru"], "cartesian_positions_angstrom": [[-6.547, 4.925, -15.26], [-6.558, 2.205, -15.136], [-4.023, 1.226, -15.166], [-1.453, 3.064, -15.066], [-1.47, 0.294, -14.944], [-4.046, 3.946, -14.77], [-5.441, 0.535, -13.294], [-7.146, 4.217, -13.103], [-0.654, 1.998, -13.023], [-2.174, 3.989, -12.697], [-3.217, 1.444, -12.214], [-6.259, 2.314, -11.931], [-4.516, 4.023, -11.721], [-0.755, 0.102, -11.648], [-0.513, 3.282, -10.824], [-3.967, 0.012, -9.755], [-5.804, 1.461, -9.713], [-1.841, 1.513, -9.694], [-7.656, 0.059, -9.404], [-3.824, 4.134, -7.77], [-5.732, 2.741, -7.733], [-1.951, 2.714, -7.66], [-0.002, 4.025, -7.617], [-5.753, 1.381, -5.795], [-1.936, 1.347, -5.754], [-3.851, -0.005, -5.789], [0.009, 0.013, -5.753], [-3.846, 4.08, -3.846], [0.0, 4.08, -3.846], [-1.923, 2.72, -3.846], [-5.77, 2.72, -3.846], [-1.923, 1.36, -1.923], [-5.77, 1.36, -1.923], [0.0, 0.0, -1.923], [-3.846, 0.0, -1.923], [0.0, 4.08, 0.0], [-3.846, 4.08, 0.0], [-5.77, 2.72, 0.0], [-1.923, 2.72, 0.0], [-5.77, 1.36, 1.923], [-1.923, 1.36, 1.923], [-3.846, 0.0, 1.923], [0.0, 0.0, 1.923], [-3.846, 4.08, 3.846], [0.0, 4.08, 3.846], [-1.923, 2.72, 3.846], [-5.77, 2.72, 3.846], [-1.926, 1.359, 5.765], [-5.774, 1.356, 5.772], [-0.001, 0.0, 5.771], [-3.854, -0.006, 5.778], [-1.917, 2.742, 7.67], [-3.874, 4.054, 7.697], [-5.789, 2.692, 7.711], [-7.68, 4.094, 7.706], [-1.943, 1.297, 9.513], [-3.868, 0.003, 9.594], [-7.692, 5.415, 9.674], [-5.769, 1.399, 9.696], [-2.019, 2.52, 11.482], [-0.094, 3.95, 11.554], [-5.694, 2.868, 11.591], [-3.735, 4.341, 11.671], [-2.838, 0.762, 13.351], [-0.618, 5.347, 13.397], [-5.287, 1.422, 13.41], [-2.776, 3.112, 13.653], [-6.968, 3.214, 14.96], [-6.87, 0.558, 15.207], [-4.326, 5.036, 15.24], [-1.72, 4.276, 15.356], [-4.212, 2.35, 15.395], [-1.762, 1.399, 15.539], [-0.457, 2.36, 17.472], [-5.579, 4.173, 17.574], [-2.991, 0.556, 17.607], [-0.408, 5.086, 17.602], [-5.585, 1.477, 17.624], [-2.988, 3.271, 17.68], [-6.844, 3.278, 19.993], [-4.279, 5.086, 20.038], [-1.714, 1.468, 20.016], [-6.852, 0.56, 19.976], [-4.278, 2.363, 20.01], [-1.72, 4.183, 19.992], [-5.529, 1.444, 22.374], [-3.008, 3.289, 22.46], [-0.467, 5.1, 22.36], [-5.566, 4.183, 22.396], [-3.0, 0.545, 22.47], [-0.449, 2.38, 22.407]]}, "structure_relaxed_in_r2scan": {"lattice_angstrom": [[0.0, 5.44, 0.0], [-7.693, 0.0, 0.0], [-0.257, 1.109, 39.905]], "species": ["Ru", "Zr", "Ru", "Ru", "Zr", "Zr", "Si", "Si", "Si", "Si", "Zr", "Ru", "Si", "Ru", "Si", "Si", "Si", "Si", "Si", "Si", "Si", "Si", "Si", "Si", "Si", "Si", "Si", "Si", "Si", "Si", "Si", "Si", "Si", "Si", "Si", "Si", "Si", "Si", "Si", "Si", "Si", "Si", "Si", "Si", "Si", "Si", "Si", "Si", "Si", "Si", "Si", "Si", "Si", "Si", "Si", "Si", "Si", "Si", "Si", "Si", "Si", "Si", "Si", "Ru", "Si", "Si", "Si", "Zr", "Ru", "Zr", "Ru", "Ru", "Si", "Ru", "Ru", "Ru", "Zr", "Zr", "Zr", "Zr", "Zr", "Zr", "Ru", "Ru", "Ru", "Zr", "Zr", "Zr", "Ru", "Ru", "Ru"], "cartesian_positions_angstrom": [[-6.57, 4.956, -15.278], [-6.61, 2.227, -15.153], [-4.061, 1.236, -15.218], [-1.494, 3.056, -15.093], [-1.504, 0.287, -14.962], [-4.07, 3.919, -14.775], [-5.437, 0.548, -13.333], [-7.097, 4.22, -13.119], [-0.74, 2.042, -12.992], [-2.197, 3.966, -12.649], [-3.302, 1.267, -11.969], [-6.259, 2.324, -11.975], [-4.482, 3.962, -11.718], [-0.704, 0.099, -11.689], [-0.417, 3.325, -10.765], [-3.962, -0.075, -9.722], [-5.773, 1.424, -9.753], [-1.776, 1.604, -9.71], [-7.646, 0.084, -9.423], [-3.838, 4.109, -7.73], [-5.737, 2.71, -7.763], [-1.957, 2.71, -7.651], [-0.004, 4.031, -7.639], [-5.757, 1.382, -5.799], [-1.933, 1.343, -5.753], [-3.856, 0.004, -5.778], [0.015, 0.009, -5.758], [-3.846, 4.08, -3.846], [0.0, 4.08, -3.846], [-1.923, 2.72, -3.846], [-5.77, 2.72, -3.846], [-1.923, 1.36, -1.923], [-5.77, 1.36, -1.923], [0.0, 0.0, -1.923], [-3.846, 0.0, -1.923], [0.0, 4.08, 0.0], [-3.846, 4.08, 0.0], [-5.77, 2.72, 0.0], [-1.923, 2.72, 0.0], [-5.77, 1.36, 1.923], [-1.923, 1.36, 1.923], [-3.846, 0.0, 1.923], [0.0, 0.0, 1.923], [-3.846, 4.08, 3.846], [0.0, 4.08, 3.846], [-1.923, 2.72, 3.846], [-5.77, 2.72, 3.846], [-1.921, 1.362, 5.77], [-5.774, 1.356, 5.772], [0.001, -0.001, 5.774], [-3.85, -0.003, 5.776], [-1.909, 2.743, 7.681], [-3.871, 4.056, 7.691], [-5.787, 2.692, 7.711], [-7.674, 4.1, 7.715], [-1.935, 1.304, 9.53], [-3.859, 0.003, 9.582], [-7.681, 5.417, 9.686], [-5.763, 1.402, 9.694], [-2.032, 2.536, 11.49], [-0.08, 3.958, 11.584], [-5.659, 2.875, 11.596], [-3.699, 4.355, 11.654], [-2.85, 0.74, 13.381], [-0.606, 5.367, 13.417], [-5.28, 1.424, 13.415], [-2.746, 3.098, 13.689], [-6.973, 3.207, 14.982], [-6.854, 0.565, 15.205], [-4.324, 5.035, 15.27], [-1.707, 4.267, 15.372], [-4.239, 2.368, 15.406], [-1.779, 1.408, 15.564], [-0.448, 2.379, 17.516], [-5.586, 4.176, 17.609], [-3.0, 0.559, 17.641], [-0.419, 5.102, 17.625], [-5.585, 1.475, 17.66], [-2.986, 3.268, 17.698], [-6.844, 3.282, 20.024], [-4.279, 5.085, 20.045], [-1.714, 1.47, 20.049], [-6.852, 0.56, 19.996], [-4.282, 2.366, 20.021], [-1.718, 4.184, 20.003], [-5.535, 1.453, 22.383], [-3.011, 3.291, 22.468], [-0.471, 5.102, 22.373], [-5.569, 4.187, 22.39], [-3.007, 0.548, 22.471], [-0.447, 2.379, 22.394]]}}, {"contact_face": "(100)", "contact_strains_percent": [2.2, -3.6], "area_angstrom2": 62.8, "formula": "Ru30Si79Zr25", "electron_barrier_eV": 0.54, "hole_barrier_eV": 0.58, "interface_energy_J_per_m2": 0.46, "rough_electron_barriers_at_the_semiconductors_upper_and_lower_faces_from_the_field_in_its_middle_eV": [0.35, 0.72], "depth_of_the_deepest_atom_whose_bonding_differs_from_the_bulks_angstrom": 4.1, "k_mesh": [4, 4, 1], "largest_force_eV_per_angstrom": 0.081, "relaxation_settled": true, "thickest_mixed_layer_angstrom": 3.6, "contact_atoms": 55, "contact_atoms_over_3.6_angstrom_from_the_semiconductors": 29, "structure_from_the_learned_potential": {"lattice_angstrom": [[3.846, 5.44, 0.0], [-7.693, 5.44, 0.0], [-0.181, 3.435, 38.978]], "species": ["Ru", "Ru", "Ru", "Ru", "Ru", "Ru", "Zr", "Zr", "Zr", "Zr", "Zr", "Zr", "Ru", "Ru", "Ru", "Ru", "Ru", "Ru", "Si", "Si", "Si", "Si", "Si", "Si", "Si", "Si", "Si", "Si", "Si", "Si", "Si", "Si", "Si", "Si", "Si", "Si", "Si", "Si", "Si", "Si", "Si", "Si", "Si", "Si", "Si", "Si", "Si", "Si", "Si", "Si", "Si", "Si", "Si", "Si", "Si", "Si", "Si", "Si", "Si", "Si", "Si", "Si", "Si", "Si", "Si", "Si", "Si", "Si", "Si", "Si", "Si", "Si", "Si", "Si", "Si", "Si", "Si", "Si", "Si", "Si", "Si", "Si", "Si", "Si", "Si", "Si", "Ru", "Si", "Si", "Si", "Si", "Si", "Zr", "Ru", "Ru", "Ru", "Ru", "Ru", "Si", "Si", "Si", "Si", "Si", "Si", "Zr", "Zr", "Zr", "Zr", "Zr", "Zr", "Ru", "Ru", "Ru", "Ru", "Ru", "Ru", "Zr", "Zr", "Zr", "Zr", "Zr", "Zr", "Ru", "Ru", "Ru", "Ru", "Ru", "Ru", "Zr", "Zr", "Zr", "Zr", "Zr", "Zr"], "cartesian_positions_angstrom": [[1.934, 4.773, -16.509], [0.004, 2.044, -16.51], [-0.622, 6.588, -16.505], [-5.136, 5.664, -16.49], [-2.557, 3.849, -16.494], [-3.199, 8.405, -16.478], [-2.879, 6.129, -15.032], [-0.282, 4.309, -14.901], [-5.475, 7.951, -14.896], [-3.536, 10.665, -14.886], [-2.22, 1.598, -14.891], [-0.954, 8.85, -14.805], [-0.637, 6.534, -13.242], [-5.119, 5.725, -13.237], [-2.453, 3.948, -13.185], [-3.297, 8.314, -13.184], [1.921, 4.722, -13.159], [0.02, 2.1, -13.158], [-2.881, 6.132, -12.254], [-3.477, 10.527, -12.023], [-2.277, 1.735, -12.025], [-0.234, 4.354, -11.923], [-5.518, 7.909, -11.92], [-4.149, 4.341, -11.42], [-1.602, 7.917, -11.423], [1.853, 6.652, -9.71], [0.107, 0.13, -9.711], [-0.046, 5.235, -9.644], [-5.713, 7.012, -9.656], [-1.87, 6.713, -9.456], [-3.891, 5.536, -9.445], [-1.965, 2.653, -7.776], [-3.804, 9.602, -7.763], [-0.023, 3.983, -7.684], [1.986, 2.791, -7.681], [-1.933, 8.181, -7.636], [-3.846, 4.052, -7.632], [-1.928, 6.8, -5.741], [-5.751, 6.82, -5.778], [-1.94, 1.345, -5.804], [-3.842, 5.446, -5.753], [0.017, 0.019, -5.792], [-0.022, 5.414, -5.795], [-3.846, 4.08, -3.846], [-3.846, 9.519, -3.846], [0.0, 4.08, -3.846], [-1.923, 8.159, -3.846], [1.923, 2.72, -3.846], [-1.923, 2.72, -3.846], [-1.923, 6.8, -1.923], [-5.77, 6.8, -1.923], [-1.923, 1.36, -1.923], [-3.846, 5.44, -1.923], [0.0, 0.0, -1.923], [0.0, 5.44, -1.923], [-3.846, 4.08, 0.0], [-3.846, 9.519, 0.0], [0.0, 4.08, 0.0], [-1.923, 8.159, 0.0], [1.923, 2.72, 0.0], [-1.923, 2.72, 0.0], [-1.923, 6.8, 1.923], [-5.77, 6.8, 1.923], [-1.923, 1.36, 1.923], [-3.846, 5.44, 1.923], [0.0, 0.0, 1.923], [0.0, 5.44, 1.923], [-3.846, 4.08, 3.846], [-3.846, 9.519, 3.846], [0.0, 4.08, 3.846], [-1.923, 8.159, 3.846], [1.923, 2.72, 3.846], [-1.923, 2.72, 3.846], [-1.942, 6.712, 5.699], [-5.744, 6.75, 5.679], [-1.928, 1.476, 5.916], [-3.835, 5.352, 5.82], [-0.026, 0.103, 5.689], [0.026, 5.498, 5.789], [-3.734, 9.442, 7.387], [1.907, 2.897, 7.356], [-3.925, 3.974, 7.794], [0.044, 4.298, 7.818], [-1.778, 2.787, 8.036], [-1.957, 7.958, 7.626], [0.455, -0.464, 9.429], [-4.25, 8.039, 9.483], [-4.751, 5.472, 9.453], [-6.454, 7.183, 9.188], [0.538, 4.888, 10.181], [-1.008, 1.868, 10.264], [-2.147, 7.107, 9.829], [-3.304, 3.51, 10.79], [2.753, 5.087, 11.185], [-4.163, 6.052, 11.632], [1.113, 2.74, 11.286], [-2.181, 9.231, 11.229], [-1.136, 6.117, 11.563], [1.111, 6.591, 11.979], [-6.669, 5.956, 12.065], [-4.359, 8.424, 12.035], [-0.886, 3.8, 11.945], [-2.622, 7.3, 13.086], [-4.686, 4.393, 13.189], [1.067, 4.465, 13.78], [-0.783, 1.752, 13.823], [-0.193, 7.469, 14.243], [-3.329, 9.7, 14.276], [-5.18, 6.937, 14.271], [-2.225, 4.818, 14.152], [-2.743, 7.258, 15.749], [-4.681, 4.544, 15.787], [-0.186, 5.463, 15.97], [2.403, 3.657, 15.998], [-2.088, 2.779, 15.982], [0.495, 0.955, 16.035], [-4.979, 6.811, 17.549], [-2.436, 5.014, 17.494], [0.178, 3.249, 17.46], [-3.058, 9.528, 17.525], [-0.506, 7.728, 17.505], [2.098, 5.964, 17.445], [2.391, 3.671, 19.202], [-2.742, 7.275, 19.167], [-0.165, 5.48, 19.185], [0.47, 0.953, 19.214], [-4.665, 4.557, 19.17], [-2.088, 2.762, 19.187], [-4.982, 6.842, 20.838], [-2.413, 5.028, 20.796], [0.152, 3.224, 20.797], [-3.058, 9.56, 20.77], [-0.487, 7.747, 20.79], [2.076, 5.944, 20.785]]}, "structure_relaxed_in_r2scan": {"lattice_angstrom": [[3.846, 5.44, 0.0], [-7.693, 5.44, 0.0], [-0.246, 3.399, 38.984]], "species": ["Ru", "Ru", "Ru", "Ru", "Ru", "Ru", "Zr", "Zr", "Zr", "Zr", "Zr", "Zr", "Ru", "Ru", "Ru", "Ru", "Ru", "Ru", "Si", "Si", "Si", "Si", "Si", "Si", "Si", "Si", "Si", "Si", "Si", "Si", "Si", "Si", "Si", "Si", "Si", "Si", "Si", "Si", "Si", "Si", "Si", "Si", "Si", "Si", "Si", "Si", "Si", "Si", "Si", "Si", "Si", "Si", "Si", "Si", "Si", "Si", "Si", "Si", "Si", "Si", "Si", "Si", "Si", "Si", "Si", "Si", "Si", "Si", "Si", "Si", "Si", "Si", "Si", "Si", "Si", "Si", "Si", "Si", "Si", "Si", "Si", "Si", "Si", "Si", "Si", "Si", "Ru", "Si", "Si", "Si", "Si", "Si", "Zr", "Ru", "Ru", "Ru", "Ru", "Ru", "Si", "Si", "Si", "Si", "Si", "Si", "Zr", "Zr", "Zr", "Zr", "Zr", "Zr", "Ru", "Ru", "Ru", "Ru", "Ru", "Ru", "Zr", "Zr", "Zr", "Zr", "Zr", "Zr", "Ru", "Ru", "Ru", "Ru", "Ru", "Ru", "Zr", "Zr", "Zr", "Zr", "Zr", "Zr"], "cartesian_positions_angstrom": [[1.922, 4.764, -16.554], [0.002, 2.047, -16.552], [-0.619, 6.584, -16.572], [-5.149, 5.664, -16.557], [-2.555, 3.842, -16.571], [-3.206, 8.411, -16.551], [-2.882, 6.123, -15.122], [-0.309, 4.317, -14.944], [-5.456, 7.93, -14.942], [-3.536, 10.661, -14.954], [-2.232, 1.59, -14.957], [-0.962, 8.845, -14.892], [-0.626, 6.566, -13.219], [-5.146, 5.682, -13.214], [-2.514, 3.877, -13.185], [-3.259, 8.371, -13.183], [1.915, 4.733, -13.154], [0.009, 2.078, -13.156], [-2.887, 6.125, -12.379], [-3.55, 10.551, -12.009], [-2.217, 1.691, -12.013], [-0.184, 4.285, -11.909], [-5.582, 7.96, -11.908], [-4.109, 4.321, -11.389], [-1.66, 7.927, -11.39], [1.832, 6.662, -9.697], [0.093, 0.145, -9.696], [-0.065, 5.238, -9.664], [-5.7, 7.006, -9.664], [-1.878, 6.727, -9.418], [-3.885, 5.516, -9.416], [-1.969, 2.648, -7.764], [-3.798, 9.596, -7.765], [-0.04, 4.0, -7.693], [1.966, 2.804, -7.693], [-1.927, 8.181, -7.605], [-3.84, 4.063, -7.603], [-1.923, 6.792, -5.729], [-5.749, 6.831, -5.79], [-1.938, 1.34, -5.795], [-3.845, 5.451, -5.727], [0.019, 0.02, -5.794], [-0.019, 5.411, -5.789], [-3.846, 4.08, -3.846], [-3.846, 9.519, -3.846], [0.0, 4.08, -3.846], [-1.923, 8.159, -3.846], [1.923, 2.72, -3.846], [-1.923, 2.72, -3.846], [-1.923, 6.8, -1.923], [-5.77, 6.8, -1.923], [-1.923, 1.36, -1.923], [-3.846, 5.44, -1.923], [0.0, 0.0, -1.923], [0.0, 5.44, -1.923], [-3.846, 4.08, 0.0], [-3.846, 9.519, 0.0], [0.0, 4.08, 0.0], [-1.923, 8.159, 0.0], [1.923, 2.72, 0.0], [-1.923, 2.72, 0.0], [-1.923, 6.8, 1.923], [-5.77, 6.8, 1.923], [-1.923, 1.36, 1.923], [-3.846, 5.44, 1.923], [0.0, 0.0, 1.923], [0.0, 5.44, 1.923], [-3.846, 4.08, 3.846], [-3.846, 9.519, 3.846], [0.0, 4.08, 3.846], [-1.923, 8.159, 3.846], [1.923, 2.72, 3.846], [-1.923, 2.72, 3.846], [-1.851, 6.708, 5.658], [-5.737, 6.763, 5.723], [-1.881, 1.457, 5.91], [-3.797, 5.419, 5.773], [0.006, 0.034, 5.744], [0.08, 5.46, 5.773], [-3.617, 9.314, 7.43], [1.957, 2.882, 7.439], [-3.791, 4.082, 7.728], [0.106, 4.297, 7.806], [-1.738, 2.797, 8.004], [-1.704, 7.998, 7.534], [0.501, -0.515, 9.477], [-4.417, 8.047, 9.598], [-4.667, 5.604, 9.37], [-6.629, 7.192, 9.247], [0.502, 4.883, 10.155], [-1.146, 1.896, 10.329], [-2.174, 7.236, 9.711], [-3.418, 3.474, 10.827], [2.704, 5.083, 11.241], [-4.233, 5.99, 11.626], [0.988, 2.771, 11.346], [-2.307, 9.158, 11.307], [-1.213, 6.142, 11.497], [1.011, 6.562, 11.952], [-6.704, 5.958, 12.115], [-4.516, 8.388, 12.079], [-1.001, 3.862, 11.909], [-2.732, 7.275, 13.064], [-4.816, 4.42, 13.212], [0.968, 4.5, 13.797], [-0.888, 1.805, 13.774], [-0.293, 7.464, 14.213], [-3.448, 9.701, 14.266], [-5.284, 6.947, 14.286], [-2.314, 4.79, 14.117], [-2.824, 7.266, 15.781], [-4.788, 4.533, 15.807], [-0.293, 5.444, 15.973], [2.289, 3.618, 16.004], [-2.206, 2.742, 15.966], [0.379, 0.911, 16.022], [-5.057, 6.8, 17.514], [-2.513, 4.996, 17.448], [0.049, 3.184, 17.415], [-3.135, 9.519, 17.499], [-0.581, 7.711, 17.465], [1.979, 5.901, 17.406], [2.307, 3.63, 19.174], [-2.816, 7.252, 19.134], [-0.248, 5.443, 19.167], [0.388, 0.916, 19.18], [-4.731, 4.54, 19.139], [-2.174, 2.722, 19.163], [-5.058, 6.807, 20.768], [-2.485, 4.987, 20.738], [0.071, 3.18, 20.732], [-3.134, 9.527, 20.72], [-0.558, 7.706, 20.741], [1.994, 5.899, 20.726]]}}, {"contact_face": "(100)", "contact_strains_percent": [4.5, -5.8], "area_angstrom2": 83.7, "formula": "Ru40Si113Zr33", "electron_barrier_eV": 0.62, "hole_barrier_eV": 0.5, "interface_energy_J_per_m2": 0.57, "rough_electron_barriers_at_the_semiconductors_upper_and_lower_faces_from_the_field_in_its_middle_eV": [0.81, 0.44], "k_mesh": [4, 2, 1], "largest_force_eV_per_angstrom": 0.092, "relaxation_settled": true, "thickest_mixed_layer_angstrom": 2.0, "contact_atoms": 73, "contact_atoms_over_3.6_angstrom_from_the_semiconductors": 40, "structure_from_the_learned_potential": {"lattice_angstrom": [[3.846, 5.44, 0.0], [-11.539, 5.44, 0.0], [-4.769, 3.539, 41.08]], "species": ["Ru", "Ru", "Ru", "Ru", "Ru", "Ru", "Ru", "Ru", "Zr", "Zr", "Zr", "Zr", "Zr", "Zr", "Zr", "Zr", "Ru", "Ru", "Ru", "Ru", "Ru", "Ru", "Si", "Si", "Si", "Si", "Si", "Si", "Ru", "Ru", "Si", "Si", "Ru", "Zr", "Si", "Si", "Si", "Si", "Si", "Si", "Si", "Si", "Si", "Si", "Si", "Si", "Si", "Si", "Si", "Si", "Si", "Si", "Si", "Si", "Si", "Si", "Si", "Si", "Si", "Si", "Si", "Si", "Si", "Si", "Si", "Si", "Si", "Si", "Si", "Si", "Si", "Si", "Si", "Si", "Si", "Si", "Si", "Si", "Si", "Si", "Si", "Si", "Si", "Si", "Si", "Si", "Si", "Si", "Si", "Si", "Si", "Si", "Si", "Si", "Si", "Si", "Si", "Si", "Si", "Si", "Si", "Si", "Si", "Si", "Si", "Si", "Si", "Si", "Si", "Si", "Si", "Si", "Si", "Si", "Si", "Si", "Si", "Si", "Si", "Si", "Si", "Si", "Si", "Si", "Si", "Si", "Si", "Si", "Si", "Si", "Si", "Si", "Si", "Si", "Si", "Si", "Si", "Ru", "Ru", "Si", "Si", "Ru", "Ru", "Ru", "Ru", "Ru", "Zr", "Zr", "Zr", "Zr", "Zr", "Zr", "Zr", "Zr", "Ru", "Ru", "Ru", "Ru", "Ru", "Ru", "Ru", "Ru", "Zr", "Zr", "Zr", "Zr", "Zr", "Zr", "Zr", "Zr", "Ru", "Ru", "Ru", "Ru", "Ru", "Ru", "Ru", "Ru", "Zr", "Zr", "Zr", "Zr", "Zr", "Zr", "Zr", "Zr"], "cartesian_positions_angstrom": [[-1.226, 0.878, -18.246], [0.689, 3.601, -18.266], [-4.139, 7.659, -18.271], [-6.058, 4.945, -18.254], [-3.543, 3.003, -18.229], [-1.606, 5.72, -18.219], [-6.665, 9.618, -18.123], [-8.59, 6.894, -18.109], [-1.915, 8.084, -16.729], [-6.369, 7.205, -16.674], [-3.778, 5.331, -16.679], [-8.329, 4.511, -16.633], [0.758, 6.256, -16.507], [-1.112, 3.593, -16.452], [2.466, 3.647, -16.34], [0.509, 0.906, -16.21], [-3.703, 3.12, -15.041], [-1.558, 6.013, -14.976], [-6.575, 9.212, -14.95], [-4.12, 7.557, -14.962], [-5.984, 5.012, -14.938], [-8.403, 6.658, -14.869], [-1.685, 1.993, -14.414], [0.505, 4.685, -14.17], [-1.997, 8.146, -13.9], [-3.726, 5.341, -13.81], [-8.024, 4.356, -13.778], [-6.174, 7.099, -13.665], [0.628, 2.364, -13.584], [2.916, 5.417, -13.569], [-8.64, 8.546, -13.564], [-10.106, 5.6, -13.485], [-1.804, 3.92, -13.011], [0.039, 6.877, -12.577], [-1.165, 1.884, -11.935], [-3.711, 4.328, -11.605], [0.012, 4.209, -11.574], [-7.813, 9.598, -11.497], [-5.97, 8.052, -11.478], [-7.897, 3.98, -11.471], [-5.738, 3.037, -11.482], [1.771, 2.715, -11.372], [-1.838, 1.365, -9.687], [-1.879, 6.922, -9.673], [-3.799, 5.55, -9.63], [0.018, 5.544, -9.621], [-5.841, 6.735, -9.575], [-7.769, 5.398, -9.599], [-9.676, 6.731, -9.54], [-7.724, 10.806, -9.486], [-1.898, 2.771, -7.777], [-3.806, 4.144, -7.728], [-5.782, 8.1, -7.657], [0.02, 4.127, -7.714], [1.896, 2.705, -7.663], [-5.73, 2.782, -7.708], [-7.719, 4.042, -7.684], [-7.699, 9.446, -7.611], [-5.767, 6.764, -5.741], [-1.904, 6.826, -5.79], [-9.63, 6.786, -5.75], [-1.915, 1.393, -5.817], [-7.705, 5.425, -5.771], [-3.818, 5.448, -5.768], [-11.554, 5.44, -5.754], [0.011, 5.463, -5.774], [-7.693, 4.08, -3.846], [-3.846, 4.08, -3.846], [-7.693, 9.519, -3.846], [0.0, 4.08, -3.846], [-5.77, 8.159, -3.846], [-5.77, 2.72, -3.846], [-9.616, 8.159, -3.846], [-1.923, 2.72, -3.846], [-5.77, 6.8, -1.923], [-1.923, 6.8, -1.923], [-9.616, 6.8, -1.923], [-1.923, 1.36, -1.923], [-7.693, 5.44, -1.923], [-3.846, 5.44, -1.923], [-11.539, 5.44, -1.923], [0.0, 5.44, -1.923], [-7.693, 4.08, 0.0], [-3.846, 4.08, 0.0], [-7.693, 9.519, 0.0], [0.0, 4.08, 0.0], [-5.77, 8.159, 0.0], [-5.77, 2.72, 0.0], [-9.616, 8.159, 0.0], [-1.923, 2.72, 0.0], [-5.77, 6.8, 1.923], [-1.923, 6.8, 1.923], [-9.616, 6.8, 1.923], [-1.923, 1.36, 1.923], [-7.693, 5.44, 1.923], [-3.846, 5.44, 1.923], [-11.539, 5.44, 1.923], [0.0, 5.44, 1.923], [-7.693, 4.08, 3.846], [-3.846, 4.08, 3.846], [-7.693, 9.519, 3.846], [0.0, 4.08, 3.846], [-5.77, 8.159, 3.846], [-5.77, 2.72, 3.846], [-9.616, 8.159, 3.846], [-1.923, 2.72, 3.846], [-5.799, 6.804, 5.795], [-1.912, 6.775, 5.756], [-9.632, 6.794, 5.806], [-1.901, 1.386, 5.752], [-7.715, 5.427, 5.771], [-3.873, 5.46, 5.758], [-11.547, 5.422, 5.772], [0.042, 5.448, 5.779], [-1.9, 2.885, 7.568], [-7.711, 3.99, 7.64], [-7.731, 9.47, 7.673], [-5.767, 2.703, 7.664], [-3.894, 4.12, 7.684], [0.096, 4.1, 7.722], [-5.823, 8.112, 7.774], [-9.613, 8.06, 7.813], [-1.863, 1.561, 9.421], [3.717, 5.424, 9.535], [0.113, 5.614, 9.535], [-1.935, 6.736, 9.537], [-7.757, 5.264, 9.593], [-3.913, 5.454, 9.632], [-9.645, 6.661, 9.819], [-5.833, 6.878, 9.846], [-8.376, 9.501, 11.394], [-4.069, 8.982, 11.463], [-1.82, 2.566, 11.558], [-1.884, 7.399, 11.782], [-3.856, 4.507, 11.809], [0.541, 5.53, 11.863], [-7.058, 5.96, 11.912], [-6.252, 8.218, 11.982], [-9.04, 7.289, 12.082], [-10.311, 5.182, 12.372], [0.335, 2.797, 12.596], [-1.587, 4.757, 12.935], [-3.923, 6.77, 12.984], [-1.211, 0.59, 13.02], [-6.033, 4.104, 12.992], [-3.655, 2.324, 13.045], [-8.166, 9.154, 14.242], [-4.642, 9.411, 14.332], [-6.407, 6.664, 14.524], [0.577, 5.293, 14.659], [-10.288, 6.57, 14.652], [-1.997, 7.337, 14.703], [-3.89, 4.669, 14.71], [-1.423, 2.703, 14.736], [2.733, 5.818, 16.232], [-6.08, 4.353, 16.202], [-4.168, 7.076, 16.214], [-3.63, 2.301, 16.31], [-1.697, 5.044, 16.324], [-6.447, 9.206, 16.275], [0.78, 3.114, 16.374], [-8.356, 6.492, 16.345], [-10.519, 6.167, 17.904], [-1.46, 2.695, 17.98], [-3.891, 4.712, 17.976], [-6.243, 6.782, 17.89], [-8.578, 8.896, 17.824], [0.48, 5.415, 17.936], [-1.963, 7.434, 17.961], [-8.172, 4.062, 17.83], [-6.449, 9.204, 19.564], [2.656, 5.777, 19.539], [-3.649, 2.322, 19.616], [-6.022, 4.388, 19.548], [-8.372, 6.489, 19.576], [0.734, 3.062, 19.572], [-1.723, 5.046, 19.622], [-4.096, 7.11, 19.55], [-10.542, 6.147, 21.147], [-1.489, 2.682, 21.226], [-3.899, 4.687, 21.324], [-6.198, 6.845, 21.228], [-8.615, 8.863, 21.146], [0.44, 5.398, 21.198], [-1.97, 7.407, 21.299], [-8.12, 4.124, 21.199]]}, "structure_relaxed_in_r2scan": {"lattice_angstrom": [[3.846, 5.44, 0.0], [-11.539, 5.44, 0.0], [-4.832, 3.564, 41.071]], "species": ["Ru", "Ru", "Ru", "Ru", "Ru", "Ru", "Ru", "Ru", "Zr", "Zr", "Zr", "Zr", "Zr", "Zr", "Zr", "Zr", "Ru", "Ru", "Ru", "Ru", "Ru", "Ru", "Si", "Si", "Si", "Si", "Si", "Si", "Ru", "Ru", "Si", "Si", "Ru", "Zr", "Si", "Si", "Si", "Si", "Si", "Si", "Si", "Si", "Si", "Si", "Si", "Si", "Si", "Si", "Si", "Si", "Si", "Si", "Si", "Si", "Si", "Si", "Si", "Si", "Si", "Si", "Si", "Si", "Si", "Si", "Si", "Si", "Si", "Si", "Si", "Si", "Si", "Si", "Si", "Si", "Si", "Si", "Si", "Si", "Si", "Si", "Si", "Si", "Si", "Si", "Si", "Si", "Si", "Si", "Si", "Si", "Si", "Si", "Si", "Si", "Si", "Si", "Si", "Si", "Si", "Si", "Si", "Si", "Si", "Si", "Si", "Si", "Si", "Si", "Si", "Si", "Si", "Si", "Si", "Si", "Si", "Si", "Si", "Si", "Si", "Si", "Si", "Si", "Si", "Si", "Si", "Si", "Si", "Si", "Si", "Si", "Si", "Si", "Si", "Si", "Si", "Si", "Si", "Ru", "Ru", "Si", "Si", "Ru", "Ru", "Ru", "Ru", "Ru", "Zr", "Zr", "Zr", "Zr", "Zr", "Zr", "Zr", "Zr", "Ru", "Ru", "Ru", "Ru", "Ru", "Ru", "Ru", "Ru", "Zr", "Zr", "Zr", "Zr", "Zr", "Zr", "Zr", "Zr", "Ru", "Ru", "Ru", "Ru", "Ru", "Ru", "Ru", "Ru", "Zr", "Zr", "Zr", "Zr", "Zr", "Zr", "Zr", "Zr"], "cartesian_positions_angstrom": [[-1.168, 0.869, -18.239], [0.749, 3.596, -18.241], [-4.081, 7.659, -18.283], [-5.992, 4.951, -18.281], [-3.491, 2.992, -18.237], [-1.562, 5.703, -18.218], [-6.59, 9.63, -18.166], [-8.511, 6.918, -18.16], [-1.863, 8.07, -16.714], [-6.319, 7.226, -16.669], [-3.713, 5.313, -16.657], [-8.26, 4.519, -16.659], [0.8, 6.266, -16.518], [-1.022, 3.605, -16.376], [2.511, 3.663, -16.325], [0.585, 0.913, -16.235], [-3.689, 3.096, -15.01], [-1.497, 6.044, -14.956], [-6.465, 9.235, -14.94], [-4.053, 7.603, -14.934], [-5.968, 4.945, -14.924], [-8.338, 6.614, -14.874], [-1.707, 1.973, -14.353], [0.572, 4.734, -14.149], [-1.926, 8.098, -13.828], [-3.697, 5.375, -13.807], [-8.006, 4.373, -13.728], [-6.13, 7.094, -13.661], [0.66, 2.361, -13.773], [2.974, 5.421, -13.584], [-8.593, 8.516, -13.565], [-10.061, 5.612, -13.436], [-1.716, 3.948, -13.044], [0.136, 6.906, -12.388], [-1.007, 1.93, -11.927], [-3.657, 4.335, -11.621], [0.007, 4.228, -11.487], [-7.816, 9.574, -11.533], [-5.962, 8.047, -11.479], [-7.878, 3.969, -11.436], [-5.705, 3.067, -11.448], [1.666, 2.668, -11.451], [-1.869, 1.371, -9.711], [-1.884, 6.931, -9.653], [-3.798, 5.536, -9.642], [-0.013, 5.532, -9.551], [-5.843, 6.727, -9.583], [-7.787, 5.404, -9.591], [-9.726, 6.704, -9.584], [-7.782, 10.763, -9.504], [-1.928, 2.758, -7.781], [-3.82, 4.152, -7.724], [-5.793, 8.092, -7.669], [-0.004, 4.102, -7.677], [1.869, 2.676, -7.69], [-5.75, 2.795, -7.703], [-7.742, 4.052, -7.683], [-7.724, 9.422, -7.62], [-5.78, 6.768, -5.746], [-1.918, 6.832, -5.789], [-9.651, 6.78, -5.76], [-1.931, 1.388, -5.816], [-7.72, 5.425, -5.768], [-3.83, 5.45, -5.766], [-11.575, 5.424, -5.764], [-0.006, 5.46, -5.763], [-7.693, 4.08, -3.846], [-3.846, 4.08, -3.846], [-7.693, 9.519, -3.846], [0.0, 4.08, -3.846], [-5.77, 8.159, -3.846], [-5.77, 2.72, -3.846], [-9.616, 8.159, -3.846], [-1.923, 2.72, -3.846], [-5.77, 6.8, -1.923], [-1.923, 6.8, -1.923], [-9.616, 6.8, -1.923], [-1.923, 1.36, -1.923], [-7.693, 5.44, -1.923], [-3.846, 5.44, -1.923], [-11.539, 5.44, -1.923], [0.0, 5.44, -1.923], [-7.693, 4.08, 0.0], [-3.846, 4.08, 0.0], [-7.693, 9.519, 0.0], [0.0, 4.08, 0.0], [-5.77, 8.159, 0.0], [-5.77, 2.72, 0.0], [-9.616, 8.159, 0.0], [-1.923, 2.72, 0.0], [-5.77, 6.8, 1.923], [-1.923, 6.8, 1.923], [-9.616, 6.8, 1.923], [-1.923, 1.36, 1.923], [-7.693, 5.44, 1.923], [-3.846, 5.44, 1.923], [-11.539, 5.44, 1.923], [0.0, 5.44, 1.923], [-7.693, 4.08, 3.846], [-3.846, 4.08, 3.846], [-7.693, 9.519, 3.846], [0.0, 4.08, 3.846], [-5.77, 8.159, 3.846], [-5.77, 2.72, 3.846], [-9.616, 8.159, 3.846], [-1.923, 2.72, 3.846], [-5.791, 6.807, 5.796], [-1.903, 6.769, 5.749], [-9.625, 6.797, 5.819], [-1.894, 1.385, 5.748], [-7.708, 5.43, 5.77], [-3.869, 5.463, 5.747], [-11.539, 5.422, 5.766], [0.05, 5.446, 5.778], [-1.895, 2.886, 7.553], [-7.683, 3.998, 7.644], [-7.728, 9.479, 7.669], [-5.752, 2.698, 7.641], [-3.885, 4.123, 7.661], [0.104, 4.098, 7.718], [-5.808, 8.13, 7.765], [-9.608, 8.06, 7.831], [-1.878, 1.554, 9.398], [3.725, 5.439, 9.531], [0.104, 5.593, 9.547], [-1.934, 6.75, 9.523], [-7.778, 5.31, 9.579], [-3.916, 5.45, 9.608], [-9.647, 6.702, 9.857], [-5.828, 6.89, 9.838], [-8.37, 9.543, 11.414], [-4.058, 9.065, 11.474], [-1.846, 2.582, 11.513], [-1.854, 7.471, 11.748], [-3.854, 4.511, 11.771], [0.567, 5.558, 11.88], [-7.072, 6.017, 11.928], [-6.182, 8.236, 12.026], [-9.031, 7.334, 12.147], [-10.321, 5.194, 12.44], [0.299, 2.779, 12.615], [-1.567, 4.707, 12.879], [-3.867, 6.769, 12.85], [-1.235, 0.678, 13.051], [-6.047, 4.144, 12.976], [-3.655, 2.374, 13.031], [-8.198, 9.203, 14.277], [-4.69, 9.485, 14.364], [-6.426, 6.738, 14.543], [0.553, 5.396, 14.69], [-10.303, 6.583, 14.697], [-2.054, 7.403, 14.672], [-3.907, 4.759, 14.681], [-1.44, 2.795, 14.773], [2.707, 5.857, 16.291], [-6.072, 4.401, 16.236], [-4.186, 7.142, 16.247], [-3.645, 2.366, 16.317], [-1.718, 5.142, 16.353], [-6.472, 9.22, 16.32], [0.756, 3.185, 16.358], [-8.36, 6.495, 16.355], [-10.537, 6.185, 17.907], [-1.464, 2.738, 17.968], [-3.898, 4.751, 17.943], [-6.246, 6.809, 17.909], [-8.593, 8.918, 17.866], [0.482, 5.466, 17.941], [-1.975, 7.476, 17.936], [-8.179, 4.082, 17.862], [-6.456, 9.241, 19.579], [2.648, 5.814, 19.569], [-3.648, 2.382, 19.588], [-6.024, 4.43, 19.556], [-8.378, 6.521, 19.576], [0.734, 3.107, 19.571], [-1.72, 5.1, 19.591], [-4.095, 7.154, 19.563], [-10.544, 6.182, 21.156], [-1.487, 2.726, 21.204], [-3.896, 4.723, 21.288], [-6.196, 6.877, 21.244], [-8.613, 8.888, 21.164], [0.439, 5.439, 21.198], [-1.975, 7.449, 21.266], [-8.128, 4.163, 21.205]]}}], "notes_on_the_results": {"notes": ["at electron barriers under 0.11 eV the Fermi level is inside r²SCAN's own conduction band, whose electrons may hold the barrier up", "in all of its cells the two crystals have mixed, so the interface isn't abrupt: the barrier there is that of the mixed layer found, and not of the contact's own crystal and face, and the interface energy includes the heat of that reaction, as far as this thin cell and short search let it go", "the search could add or remove atoms at the chemical potentials given, as if from a reservoir, and the interface energy includes what that gained; had the two crystals been their only source, with pure elements left over, the same cells would give 0.89 J/m², or less if those elements reacted in turn"]}, "run_times": ["structure search with the learned potential PET-MAD, 5 runs (84 to 186 atoms): 310 to 929 s each on 16 vCPUs (AMD EPYC, Intel Xeon).", "r²SCAN relaxation in our DFT code, 4 runs (91 to 186 atoms): 129 to 633 s each on 16 vCPUs (AMD EPYC, Intel Xeon).", "r²SCAN single point in our DFT code (136 atoms): 393 s on 16 vCPUs (AMD EPYC).", "r²SCAN single point in our DFT code, 3 runs (91 to 186 atoms): 130 to 182 s each on 16 vCPUs (AMD EPYC, Intel Xeon)."]}